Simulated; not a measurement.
{"formula": "La6Mg23Si", "space_group": "Fm-3m", "property": "relaxed structure and formation energy", "method": {"name": "r²SCAN", "program": "dft", "known_error": "On alloys and other crystals with few anions or none in our tests, it missed measured formation enthalpies by 0.05 eV per atom and volumes by 1.5% on average. Its competing phases and elements may have used any of our builds. Put on one zero, their energies agreed within 0.13 meV per atom in nine of ten, but about one magnetic run in fifty ended in another state."}, "notes": ["A learned potential took the relaxation's first steps, and DFT finished it. No distortion of lower symmetry was looked for, except any that an order of spins or orbitals brings, so the crystal may be unstable against one.", "The hull is built from a list of measured and predicted phases of these elements, in the same method. Most of those were relaxed by a learned potential and then loosely by DFT, which in a few left the potential's cell as it was.", "The states at the Fermi level are averaged over about 0.1 eV.", "A label such as Mg1 counts that element's sites, in the structure's order.", "The formation energy is relative to double hcp La, hcp Mg and diamond Si.", "Our list of phases has no other structure of this formula, so none was compared.", "The relaxed crystal is itself among the listed phases, one from the Materials Project."], "values": {"formation_energy_eV_per_atom": -0.181, "energy_above_hull_meV_per_atom": 0, "cohesive_energy_eV_per_atom": 2.43, "band_gap_eV": 0.0, "states_at_fermi_level_per_eV_per_atom": 0.66, "unenhanced_sommerfeld_coefficient_mJ_per_K2_per_mol_of_atoms": 1.56, "density_g_per_cm3": 2.99, "volume_Å3_per_atom": 26.28, "magnetic_order": "none", "dimensions_of_bonding": 3, "is_polar": false, "nearest_neighbours_Å": {"Mg–Mg": 3.0, "La–Si": 3.02}, "neighbours": {"La": "1 Si at 3.02 Å and 12 Mg (4 at 3.58, 4 at 3.61 and 4 at 3.72 Å)", "Mg1": "8 Mg at 3.11 Å [cube]", "Mg2": "8 Mg (4 at 3.00 and 4 at 3.20 Å) and 4 La at 3.72 Å [icosahedron]", "Mg3": "10 Mg (7 at 3.11 to 3.20 and 3 at 3.59 Å) and 3 La at 3.58 Å", "Mg4": "9 Mg (3 at 3.00, 3 at 3.18 and 3 at 3.21 Å) and 3 La at 3.61 Å [icosahedron]", "Si": "6 La at 3.02 Å [octahedron]"}, "lowest_mixture_of_other_formulas": [{"formula": "LaMg3", "space_group": "Fm-3m", "share_of_atoms": 0.485, "formation_energy_eV_per_atom": -0.152, "structure_is_from": "the Materials Project"}, {"formula": "La2Mg17", "space_group": "P6_3/mmc", "share_of_atoms": 0.432, "formation_energy_eV_per_atom": -0.093, "structure_is_from": "the Materials Project"}, {"formula": "La2MgSi2", "space_group": "P4/mbm", "share_of_atoms": 0.083, "formation_energy_eV_per_atom": -0.724, "structure_is_from": "the Materials Project"}], "energy_above_that_mixture_meV_per_atom": -7}, "structure": {"cell": {"a": 14.665}, "sites": [["La", "24e", 0.2943, 0, 0], ["Mg", "4a", 0, 0, 0], ["Mg", "24d", 0, 0.25, 0.25], ["Mg", "32f", 0.1224, 0.1224, 0.1224], ["Mg", "32f", 0.3274, 0.3274, 0.3274], ["Si", "4b", 0.5, 0.5, 0.5]], "relaxed_in": "r²SCAN", "before_relaxation": {"source": "a calculated one from the Materials Project", "space_group": "Fm-3m", "cell": {"a": 14.64}, "sites": [["La", "24e", 0.2942, 0, 0], ["Mg", "4a", 0, 0, 0], ["Mg", "24d", 0, 0.25, 0.25], ["Mg", "32f", 0.1226, 0.1226, 0.1226], ["Mg", "32f", 0.3277, 0.3277, 0.3277], ["Si", "4b", 0.5, 0.5, 0.5]]}}, "notes_on_the_results": {"notes": ["No moments survive from a start with parallel spins."]}, "run_times": {"relaxation_and_ground_state": ["The learned potential PET-MAD, first guess at the structure, which DFT may not use (30 atoms): 11 s on 4 vCPUs (Intel Xeon).", "r²SCAN single point, 4 runs (30 atoms): from 18 s (4×4×4 k-mesh, light settings) to 71 s (16 k-points, spin-polarised) on 4 vCPUs, summing to 2.4 min.", "r²SCAN relaxation (30 atoms, 4×4×4 k-mesh, 5 steps): 32 s on 4 vCPUs (Intel Xeon 6975P-C).", "r²SCAN single point with band energies (30 atoms, 4×4×4 k-mesh, bands at 32 k-points): 62 s on 4 vCPUs (Intel Xeon 6975P-C).", "Together these used 17 vCPU-minutes."]}}